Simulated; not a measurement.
{"formula": "Be2SeS", "space_group": "I-42d", "property": "elastic stiffness", "method": {"name": "r²SCAN, from the stresses under strains of about 1% with the atoms relaxed, at 0 K", "program": "dft", "known_error": "In our tests of r²SCAN on semiconductors and insulators without moments, the bulk modulus was typically 6% from the measured one (167 crystals), and the shear modulus 4%, mostly too high (57)."}, "notes": ["The constants are the independent ones, in Voigt's notation, with x along a and y in the plane of a and b.", "The first three moduli are a polycrystal's, as Hill's means of Reuss's and Voigt's bounds, and they give the sound speeds and the Debye temperature. The hydrostatic bulk modulus is a single crystal's, in the limit of zero pressure. The minimum conductivity is Cahill's estimate of what vibrations alone would carry in the same solid fully disordered, at high temperature, and isn't the crystal's.", "An elastically stable crystal can still have unstable vibrations.", "The remaining notes are on the crystal's structure and ground state.", "The gap in r²SCAN is typically 20 to 30% too narrow, by our tests."], "structure": {"cell": {"a": 5.015, "c": 10.023}, "sites": [["Be", "8d", 0.268, 0.25, 0.125], ["Se", "4a", 0, 0, 0], ["S", "4b", 0, 0, 0.5]], "relaxed_in": "r²SCAN", "starting_structure": "a calculated one from the Alexandria database"}, "values": {"bulk_modulus_GPa": 88.1, "shear_modulus_GPa": 63.2, "young_modulus_GPa": 153, "poisson_ratio": 0.21, "elastically_stable": true, "elastic_constants_GPa": {"C11": 149, "C12": 57.4, "C13": 57.8, "C33": 149, "C44": 78.7, "C66": 78.3}, "density_g_per_cm3": 3.4, "hydrostatic_bulk_modulus_GPa": 88.1, "bulk_modulus_bounds_GPa": [88.1, 88.1], "shear_modulus_bounds_GPa": [60.9, 65.4], "universal_anisotropy_index": 0.36, "bulk_over_shear_modulus": 1.39, "young_moduli_along_x_y_z_GPa": [117, 117, 116], "linear_compressibilities_along_x_y_z_per_TPa": [3.79, 3.79, 3.77], "longitudinal_sound_speed_km_per_s": 7.12, "transverse_sound_speed_km_per_s": 4.31, "mean_sound_speed_km_per_s": 4.76, "debye_temperature_K": 566, "minimum_lattice_thermal_conductivity_W_per_m_K": 1.4}, "ground_state": {"method": "r²SCAN", "program": "dft", "energy_above_hull_meV_per_atom": 10, "magnetic_order": "none"}, "run_times": {"this_property": ["r²SCAN relaxation in a fixed cell for the elastic constants, 4 runs (8 atoms, 128 k-points): from 20 s to 22 s (both of those: 4 steps) on 4 vCPUs (AMD EPYC), summing to 84 s."]}}